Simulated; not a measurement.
{"formula": "VRh5Zn4", "space_group": "P4/mmm", "property": "magnetic ordering temperature, exchange couplings and magnons", "method": {"name": "r²SCAN linear response, with a classical Monte Carlo", "program": "The DFT code and UppASD 6.0.2"}, "notes": ["The spins are turned slightly, with all the electrons free to relax, and the energy is mapped on E = −Σ J e·e over pairs of unit vectors, so a positive J favours parallel spins.", "The Curie–Weiss temperature is much rougher than an ordering temperature, and can have the wrong sign where couplings compete.", "A coupling's neighbours are the number of such pairs that an atom of its first site has, on average.", "The remaining notes are on the crystal's structure and ground state.", "r²SCAN can give a metal moments that are too large, or that the real one lacks, and can choose the wrong order."], "caution": "Some of these results are doubtful; see the notes after them.", "values": {"curie_temperature_K": 193, "mean_field_temperature_K": 300, "curie_weiss_temperature_K": 300, "model_keeps_the_order": true, "magnon_bandwidth_meV": 249, "mean_spins_with_what_they_induce_μB": {"V": 0.88}, "chief_couplings": [{"pair": "V–V", "distance_Å": 2.99, "neighbours": 4, "J_meV": 13.8}, {"pair": "V–V", "distance_Å": 4.23, "neighbours": 4, "J_meV": 3.1}, {"pair": "V–V", "distance_Å": 5.98, "neighbours": 4, "J_meV": 3.4}, {"pair": "V–V", "distance_Å": 6.69, "neighbours": 8, "J_meV": -0.8}, {"pair": "V–V", "distance_Å": 15.22, "neighbours": 8, "J_meV": 0.07}]}, "structure": {"cell": {"a": 2.991, "c": 14.919}, "sites": [["V", "1a", 0, 0, 0], ["Rh", "1d", 0.5, 0.5, 0.5], ["Rh", "2h", 0.5, 0.5, 0.0981], ["Rh", "2h", 0.5, 0.5, 0.3001], ["Zn", "2g", 0, 0, 0.2038], ["Zn", "2g", 0, 0, 0.4009]], "relaxed_in": "r²SCAN", "starting_structure": "a calculated one from the Open Quantum Materials Database"}, "ground_state": {"method": "r²SCAN", "program": "dft", "energy_above_hull_meV_per_atom": 41, "magnetic_order": "ferromagnetic", "kind_of_order_is_decided_in_this_method": false}, "notes_on_the_results": {"notes": ["In this calculation it is a metal.", "All of one atom's couplings add up to: V +77.6 meV. The model fades them out between 12 and 24 Å, and each sum is of the faded ones, though the chief couplings are given whole.", "In the model this order is stable against every small turn, so no spiral, canting or other order lies lower.", "Moments this small change their size as they turn, which the model leaves out, so the temperatures may be wrong by a factor of two or more.", "The magnons are from linear spin-wave theory without anisotropy, and the stiffness D of ħω = Dq² is 517 meV Å², the geometric mean of three principal values that run from 330 to 640. That is an exchange stiffness A of 1.4 pJ/m. But the long waves depend too much on distant couplings for that to be given as a value. The higher magnons would be broadened by the electrons' spin flips. The model holds these small moments at a fixed size, so its magnons may be far off.", "The response is on a k-mesh of 648 points, with a smearing of 0.1 eV.", "A metal's distant couplings converge slowly. In our test on 142 metals of up to 16 atoms, by the force theorem, a k-mesh 1.5 times as fine, with the couplings faded out by 36 Å, changed the mean-field temperature by a median 1%. It changed those stiffnesses and magnon speeds that we would give as values by a median 3%, and one in ten by over 14%, and it reversed the order's stability against small turns in 9 of the metals.", "The remaining notes are on the crystal's structure and ground state.", "The magnetic order is undecided, since the lowest states are too close to rank with confidence."]}, "run_times": {"this_property": ["r²SCAN single point (10 atoms, 128 k-points, spin-polarised, light settings): 12 s on 4 vCPUs (AMD EPYC).", "r²SCAN single point with exchange couplings (10 atoms, 648 k-points, spin-polarised): 6.5 min on 8 vCPUs (Intel Xeon).", "UppASD, classical Heisenberg Monte Carlo temperature scan with the model's ground state and spin waves (1 spin and 219 couplings per cell, supercells of some thousands of spins): 4.2 min on 2 vCPUs (AMD EPYC).", "Together these used 62 vCPU-minutes."]}}